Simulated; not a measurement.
{"formula": "CeRu2Si2", "space_group": "I4/mmm", "property": "relaxed structure and ground state", "method": {"name": "r²SCAN+D3", "program": "dft", "in_general": "The crystal is relaxed with density functional theory in a plane-wave PAW code, using r²SCAN+D3, with spin. That is r²SCAN, a meta-GGA functional, with the D3(BJ) correction for dispersion forces. DFT starts from a learned potential's guess (PET-MAD or PET-OMat) where that lies near the starting structure, and from the starting structure too where the guess goes far. A few collinear magnetic orders are tried wherever a moment survives, and the relaxation keeps the starting symmetry unless such an order lowers it. All this is at 0 K, for perfectly ordered crystals, without zero-point energy, spin–orbit coupling or a Hubbard U. D3 adds an attraction between pairs of atoms, whose strength goes by their elements and their numbers of neighbours. It is used with Becke–Johnson damping and without its three-body term. D4 has one, but its pair terms differ too, since they depend on charges and have other fitted numbers. In the binding between layers, chains or molecules, that difference outweighed the triples in about half of 38 crystals that we compared. For some elements the pairs' strength can change abruptly with the number of neighbours, which put steps of up to 75 meV per atom in the energies of their measured crystals as we scaled the cells. Such steps turned up with Cr, Mn, Fe, Co, Ni, Ge, Mo, Tc, Ru, Pd, In, Sn, W, Re, Tl and Pb, though seldom with some of them."}, "notes": ["r²SCAN leaves the 4f electron of trivalent Ce at the Fermi level, which can make an insulator a metal. A partly filled 4f shell has several states in r²SCAN, and a calculation can end in one that is up to 0.1 eV per atom above the lowest.", "The dispersion term of r²SCAN+D3 can change abruptly with an atom's number of neighbours. As we scaled measured crystals' cells, this put steps of up to 7 meV per atom in the energies of some with Ru. We didn't check this crystal or its elements' references for such a step. One could make its cell and energy wrong."], "values": {"volume_Å3_per_atom": 16.87, "density_g_per_cm3": 7.84, "formation_energy_eV_per_atom": -0.948, "band_gap_eV": 0.0, "magnetic_order": "ferromagnetic", "net_spin_moment_μB_per_formula_unit": 0.96, "largest_atomic_spin_moment_μB": 0.81}, "structure": {"cell": {"a": 4.183, "c": 9.642}, "sites": [["Ce", "2a", 0, 0, 0], ["Ru", "4d", 0, 0.5, 0.25], ["Si", "4e", 0, 0, 0.3656]], "relaxed_in": "r²SCAN+D3", "starting_structure": "a measured one from the Crystallography Open Database", "before_relaxation": {"space_group": "I4/mmm", "cell": {"a": 4.185, "c": 9.794}, "sites": [["Ce", "2a", 0, 0, 0], ["Ru", "4d", 0, 0.5, 0.25], ["Si", "4e", 0, 0, 0.3684]]}}, "measured": ["Measured at an unlisted temperature: a = 4.185 Å and c = 9.794 Å (Lejay et al., Journal of Crystal Growth 130, 238, 1993; COD 1527725). The relaxed volume is 1.6% smaller. In the measured cell, the relaxed fractional coordinates put every atom within 0.03 Å of its measured place."], "notes_on_the_results": {"notes": ["Relaxed CeRu₂Si₂: space group I4/mmm, 5 atoms in the primitive cell, 16.87 Å³ per atom, 7.84 g/cm³", "Neighbours: Ce has 8 Ru at 3.19 Å and 8 Si at 3.23 Å [2 more Si at 3.53 Å]. Ru has 4 Si at 2.37 Å, 4 Ru at 2.96 Å and 4 Ce at 3.19 Å. Si has 4 Ru at 2.37 Å, 1 Si at 2.59 Å and 4 Ce at 3.23 Å [1 more Ce at 3.53 Å].", "Formation energy: −0.948 eV per atom, from fcc Ce (space group Fm-3m), hcp Ru (space group P6_3/mmc) and Si (space group Fd-3m).", "Magnetism: ferromagnetic, with a net moment of 0.96 μB per formula unit (μ₀M = 0.133 T). The moments within atomic spheres, whose radii are about 0.4 of each atom's shortest bond and so grow with it, are Ce 0.81 μB.", "This is the lowest state found from six collinear starts. On the structure relaxed from parallel spins, rougher runs with fewer k-points give the states these energies in meV per Ce, by the share of Ce–Ce pairs that are opposed: parallel, 0; 1/4 at 4.18 Å and 1/4 at 5.66 Å, +11.6; half at 4.18 Å and half at 5.66 Å, +18.4; none at 4.18 Å and all at 5.66 Å, +21; all at 4.18 Å and half at 5.66 Å, +43. With the full k-points, and relaxed only where that promised a gain, the best other state of short period lies 17.5 meV per Ce higher. An order that turns over less often, as with two layers up and two down, or unevenly, as with one spin in four, lies closer to parallel spins, at +13.5 meV per Ce with the full k-points, but isn't counted as the best other state. The list leaves out the state without moments, which lies at +101.", "Band gap (r²SCAN+D3): none, so it is a metal. The density of states at the Fermi level, averaged over about 0.1 eV, is 0.64 per eV per atom. Its spin polarisation is 34%, in favour of the majority spin."]}, "run_times": {"this_calculation": ["r²SCAN+D3 single point, 11 runs: from 6 s (5 atoms, 400 k-points, light settings) to 58 s (5 atoms, 12×12×12 k-mesh, spin-polarised) on 4 vCPUs (AMD EPYC), summing to 5.2 min.", "r²SCAN+D3 single point, 4 runs (spin-polarised): from 24 s (10 atoms, 256 k-points, light settings) to 7.5 min (20 atoms, 432 k-points) on 16 vCPUs (AMD EPYC), summing to 16 min.", "r²SCAN+D3 relaxation (5 atoms, 512 k-points, spin-polarised, 7 steps): 86 s on 4 vCPUs (AMD EPYC).", "r²SCAN+D3 relaxation (5 atoms, 1,125 k-points, spin-polarised, 5 steps): 46 s on 16 vCPUs (AMD EPYC).", "r²SCAN+D3 single point with band energies (5 atoms, 12×12×12 k-mesh, bands at 284 k-points, spin-polarised): 21 s on 16 vCPUs (AMD EPYC).", "s-dftd3, D3 dispersion energies at several volumes (5 atoms): 1 s on 4 vCPUs (AMD EPYC).", "Together these used 5.0 vCPU-hours."]}}